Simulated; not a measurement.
{"formula": "CePtSn", "space_group": "P-62m", "property": "relaxed structure and formation energy", "method": {"name": "r²SCAN", "program": "our DFT code", "known_error": "On alloys and other crystals with few anions or none in our tests, it missed measured formation enthalpies by 0.05 eV per atom and volumes by 1.5% on average."}, "notes": ["A learned potential took the relaxation's first steps, and DFT finished it. No distortion of lower symmetry was looked for, except any that an order of spins or orbitals brings, so the crystal may be unstable against one.", "The values with spin–orbit coupling rest on a further run, with no atom moved and the spins started along c. All the others leave it out. In our tests on six compounds, our DFT code and VASP differed by 0.01 eV per atom on average in the coupling's effect on the formation energy.", "The hull is built from a list of measured and predicted phases of these elements, in the same method. Most of those were relaxed by a learned potential and then loosely by DFT, which in a few left the potential's cell as it was.", "In our tests the cohesive energies of 22 transition metals missed by 0.4 eV per atom on average, and a compound carries its elements' errors in proportion.", "The states at the Fermi level are averaged over about 0.1 eV.", "A label such as Pt1 counts that element's sites, in the structure's order.", "The formation energy is relative to fcc Ce, fcc Pt and grey Sn.", "r²SCAN leaves the 4f electron of trivalent Ce at the Fermi level, which can make an insulator a metal. A partly filled 4f shell has several states in r²SCAN, and a calculation can end in one that is up to 0.1 eV per atom above the lowest. r²SCAN puts grey tin, the reference for Sn, about 0.1 eV per atom too far below white tin, the metal (against the real difference in Mehl et al., arXiv:2010.07168). So a metal's formation energy can be about 0.1 eV too high for each Sn atom, as our fit to measured intermetallics also finds, with a wide scatter. That changes its energy above the hull only where elemental Sn is a competing phase.", "r²SCAN can give a metal moments that are too large, or that the real one lacks, and can choose the wrong order.", "The moment on Ce is the spin alone, without the orbital moment, which opposes the spin and is usually larger."], "caution": "Some of these results are doubtful; see the notes after them.", "values": {"formation_energy_eV_per_atom": -1.117, "energy_above_hull_meV_per_atom": 0, "cohesive_energy_eV_per_atom": 5.42, "band_gap_eV": 0.0, "states_at_fermi_level_per_eV_per_atom": 0.32, "unenhanced_sommerfeld_coefficient_mJ_per_K2_per_mol_of_atoms": 0.75, "density_g_per_cm3": 10.81, "volume_Å3_per_atom": 23.23, "magnetic_order": "ferromagnetic", "kind_of_order_is_decided_in_this_method": false, "net_moment_μB_per_formula_unit": 1.06, "formation_energy_with_spin_orbit_eV_per_atom": -1.098, "band_gap_with_spin_orbit_eV": 0.0, "states_at_fermi_level_with_spin_orbit_per_eV_per_atom": 0.39, "dimensions_of_bonding": 3, "is_polar": false, "nearest_neighbours_Å": {"Pt–Sn": 2.82, "Ce–Pt": 3.1}, "neighbours": {"Ce": "5 Pt (4 at 3.10 and 1 at 3.15 Å), 6 Sn (2 at 3.30 and 4 at 3.45 Å) and 4 Ce at 3.97 Å", "Pt1": "6 Sn at 2.82 Å and 3 Ce at 3.15 Å", "Pt2": "3 Sn at 2.90 Å and 6 Ce at 3.10 Å", "Sn": "4 Pt (2 at 2.82 and 2 at 2.90 Å), 6 Ce (2 at 3.30 and 4 at 3.45 Å) and 2 Sn at 3.30 Å"}, "lowest_mixture_of_other_formulas": [{"formula": "Ce2Pt2Sn", "space_group": "P4/mbm", "share_of_atoms": 0.556, "formation_energy_eV_per_atom": -1.147, "structure_is_by_analogy": true}, {"formula": "CePtSn2", "space_group": "Immm", "share_of_atoms": 0.444, "formation_energy_eV_per_atom": -0.887, "structure_is_by_analogy": true}], "energy_above_that_mixture_meV_per_atom": -85}, "measured": ["Measurements find no magnetic order, down to 2 K, by magnetic susceptibility (Riecken et al., Zeitschrift für Naturforschung B, 2005).", "Measured on CeSnPt (Pna21): volume 23.07 Å³/atom (diffraction)."], "structure": {"cell": {"a": 7.61, "c": 4.169}, "sites": [["Ce", "3f", 0.4138, 0, 0], ["Pt", "1a", 0, 0, 0], ["Pt", "2d", "1/3", "2/3", 0.5], ["Sn", "3g", 0.7496, 0, 0.5]], "relaxed_in": "r²SCAN", "before_relaxation": {"source": "a calculated one from the Materials Project", "space_group": "P-62m", "cell": {"a": 7.514, "c": 4.139}, "sites": [["Ce", "3f", 0.4121, 0, 0], ["Pt", "1a", 0, 0, 0], ["Pt", "2d", "1/3", "2/3", 0.5], ["Sn", "3g", 0.7479, 0, 0.5]]}}, "notes_on_the_results": {"notes": ["Another structure of this formula, one from the Materials Project in space group Pnma, is level with the crystal, and has nearly the same volume.", "The relaxed crystal is itself among the listed phases, one from the Materials Project, and the Materials Project or the COD lists a sample in its space group.", "The magnetic order is undecided, since the lowest states are too close to rank with confidence."]}, "run_times": {"relaxation_and_ground_state": ["Our DFT code, r²SCAN single point, 6 runs (9 atoms): from 51 s (250 k-points, light settings) to 5.5 min (588 k-points, spin-polarised) on 4 vCPUs (AMD EPYC), summing to 17 min.", "Our DFT code, r²SCAN single point, 8 runs (spin-polarised): from 57 s (18 atoms, 5×5×5 k-mesh, light settings) to 16 min (18 atoms, 180 k-points, light settings) on 16 vCPUs (AMD EPYC), summing to 33 min.", "Our DFT code, r²SCAN relaxation (9 atoms, 225 k-points, spin-polarised, 6 steps): 1.7 min on 16 vCPUs (AMD EPYC).", "Our DFT code, r²SCAN single point with band energies (9 atoms, 588 k-points, bands at 120 k-points, spin-polarised): 2.0 min on 16 vCPUs (AMD EPYC).", "Our DFT code, r²SCAN single point with density of states (9 atoms, 112 k-points, 896-point k-mesh for the density of states, spin-polarised): 42 s on 16 vCPUs (AMD EPYC).", "Our DFT code, r²SCAN+SOC single point with density of states (9 atoms, 112 k-points, 896-point k-mesh for the density of states): 3.4 min on 16 vCPUs (AMD EPYC).", "Together these used 12 vCPU-hours."]}}